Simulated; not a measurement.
{"formula": "Sr2CoMoO6", "space_group": "P-1", "property": "pair of antisites", "of": {"defect": "two of Co, Mo and Sr on each other's sites", "charge": 0}, "method": {"name": "r²SCAN+U (U = 2.3 eV on Co and 2.7 eV on Mo) supercell, relaxed in a fixed cell", "program": "dft", "known_error": "It wasn't checked against measurement; in our tests larger cells changed it by up to 0.52 eV, and may change it by more where the two atoms aren't neighbours or leave their sites."}, "notes": ["Only the neutral defect was calculated, though in a crystal with a gap a charged one may cost less.", "The remaining notes are on the crystal's structure and ground state.", "In our tests on oxides, the gap in r²SCAN with a U missed measured ones by 0.5 eV on average, and was about as often too wide as too narrow.", "r²SCAN+U can choose the wrong magnetic order, or give one to a crystal that really has none.", "With a U, an order of the d orbitals can distort a crystal far more than it really does."], "caution": "The crystal's structure or ground state is in some doubt; see the notes after the results.", "structure": {"cell": {"a": 5.573, "b": 5.582, "c": 5.591, "alpha": 119.51, "beta": 119.88, "gamma": 90.26}, "sites": [["Sr", "2i", 0.2522, 0.747, 0.4996], ["Co", "1a", 0, 0, 0], ["Mo", "1e", 0.5, 0.5, 0], ["O", "2i", 0.2219, 0.7017, 0.9925], ["O", "2i", 0.2752, 0.2067, 0.9616], ["O", "2i", 0.2832, 0.2809, 0.5206]], "relaxed_in": "r²SCAN+U (U = 2.3 eV on Co and 2.7 eV on Mo)", "starting_structure": "a calculated one from the Materials Project"}, "values": {"energy_to_exchange_two_nearby_atoms_eV": null}, "ground_state": {"method": "r²SCAN+U", "program": "dft", "energy_above_hull_meV_per_atom": 0, "magnetic_order": "antiferromagnetic"}, "notes_on_the_results": {"notes": ["Its energy isn't settled. One Sr lies 6.5 Å away, about as far as the supercell reaches, yet its bond to one O, which is 4.4 Å from the defect, goes from 2.72 to 2.98 Å. So the distortion may be that of the defect and its copies together, and a lone one's may differ. In a supercell of 80 atoms that repeats every 11.1 Å, the calculation gave 2.15 eV for the exchange of Co–Mo (3.98 Å). The swap is set against the supercell relaxed without it, which lies 0.02 eV under the undistorted crystal. The cell's net moment changed by 2.00 μB. A lone swap's energy in this crystal may be very different, so nothing here counts as a value. A learned potential (PET-OMat) gave DFT its first guess.", "The remaining notes are on the crystal's structure and ground state.", "The crystal's relaxation began in space group I4/m with 10 atoms in the primitive cell, and didn't keep that symmetry."]}, "run_times": {"this_property": ["The learned potential PET-OMat, relaxations of a supercell with an antisite pair (80 atoms, 10 defect positions): 79 s on 16 vCPUs (Intel Xeon).", "r²SCAN+U relaxation in a fixed cell, 4 runs (80 atoms, 8 k-points, spin-polarised): from 3.4 min (6 steps) to 9.8 min (7 steps) on 16 vCPUs (Intel Xeon), summing to 28 min.", "r²SCAN+U single point, 15 runs (spin-polarised): from 19 s (20 atoms, 32 k-points) to 11 min (80 atoms, 8 k-points) on 16 vCPUs, summing to 68 min.", "Together these used 26 vCPU-hours.", "Its runs, timed or not, include those on the perfect crystal."]}}